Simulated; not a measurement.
{"formula": "C10H10Cl4N6Zn", "space_group": "Cmc2_1", "property": "band gap", "method": {"name": "HSE06, without phonons or spin–orbit coupling, but for the values that name the coupling", "program": "dft", "known_error": "In our tests on crystals of molecules or rare-gas atoms, HSE06's gap was 2 to 4.6 eV narrower than our G₀W₀'s and 3.8 narrower than one measured band gap, though 0.3 above one edge of absorption."}, "notes": ["Coordinates of k are in the reciprocal axes of the conventional cell."], "structure": {"cell": {"a": 13.953, "b": 11.367, "c": 9.959}, "sites": [["Zn", "4a", 0, 0.2319, 0.0016], ["C", "4a", 0, 0.2574, 0.4416], ["C", "4a", 0, 0.4733, 0.3342], ["C", "8b", 0.0833, 0.4119, 0.3623], ["C", "8b", 0.19, 0.4362, 0.7594], ["C", "8b", 0.2148, 0.0679, 0.2332], ["C", "8b", 0.2433, 0.0984, 0.8419], ["N", "8b", 0.0851, 0.3054, 0.4162], ["N", "8b", 0.1734, 0.4597, 0.3279], ["N", "8b", 0.1758, 0.0334, 0.7856], ["H", "4a", 0, 0.1701, 0.4856], ["H", "4a", 0, 0.4394, 0.7915], ["H", "8b", 0.1061, 0.0599, 0.7764], ["H", "8b", 0.1342, 0.3738, 0.7371], ["H", "8b", 0.1723, 0.1334, 0.1826], ["H", "8b", 0.2339, 0.1826, 0.8903], ["Cl", "4a", 0, 0.0447, 0.076], ["Cl", "4a", 0, 0.2158, 0.7687], ["Cl", "8b", 0.1372, 0.3235, 0.0533]], "relaxed_in": "r²SCAN+rVV10", "starting_structure": "a measured one from the Crystallography Open Database"}, "values": {"band_gap_eV": 4.29, "gap_type": "indirect, but nearly direct", "valence_top_at": "zone-boundary point k = (0.5, 0.5, 0)", "conduction_bottom_at": "Γ", "least_direct_gap_eV": 4.32, "least_direct_gap_at": "zone-boundary point k = (0.5, 0.5, 0)", "band_gap_with_spin_orbit_eV": 4.28}, "ground_state": {"method": "r²SCAN+rVV10", "program": "dft", "energy_above_hull_meV_per_atom": 205, "band_gap_eV": 3.38, "magnetic_order": "none"}, "notes_on_the_results": {"notes": ["The gap with spin–orbit coupling is HSE06's, less the 0.01 eV that the coupling takes from the gap in r²SCAN on this structure."]}, "run_times": {"this_property": ["HSE06 single point with band energies (62 atoms, 8 k-points, bands at 4 k-points): 61 s on 32 vCPUs (Intel Xeon).", "r²SCAN single point, 2 runs (62 atoms): 15 s (16 k-points) and 40 s (60 k-points) on 16 vCPUs (Intel Xeon).", "r²SCAN single point with band energies, 2 runs (62 atoms, 16 k-points): 25 s (bands at 40 k-points) and 29 s (bands at 26 k-points) on 16 vCPUs.", "r²SCAN+SOC single point with band energies (62 atoms, 16 k-points, with a search for the band edges over many further k-points): 9.3 min on 16 vCPUs (Intel Xeon).", "Together these used 3.5 vCPU-hours.", "Of these, the runs added for a study of the band edges with spin–orbit coupling (methods run: r²SCAN, r²SCAN+SOC) used 3.0 vCPU-hours.", "A calculation may also rest on runs that weren't added for it."]}}